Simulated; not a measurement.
{"formula": "CuSb2F12", "space_group": "P-1", "property": "orbital make-up of the electronic states", "method": {"name": "r²SCAN+U+rVV10 (U = 3 eV on Cu), with Löwdin's projections of the states", "program": "our DFT code", "known_error": "In our tests on eleven compounds of Cr to Ni, VASP's U, which acts on other orbitals than our DFT code's, gave the d states 1 to 9 points more of the valence edge, in one made the lowest empty state another band's, and moved the d states' centre up by up to 0.4 eV and the anion's p down by up to 0.6 in the five where those were compared, while another choice of orbitals often changes a share by 10 to 60% of itself."}, "notes": ["Our DFT code projects the states on free atoms' orbitals, made orthogonal by Löwdin's method, and our own script averages over energy, so counts and shares are approximate.", "A shell's centre is the mean energy of the middle 80% of its filled states, over all its element's atoms, and its marks are the means around their 10% and 90% points. Its count includes its share of the bonds, so a formally empty shell has one too.", "What a shell has below the lowest energy that is counted, as in the 2s bands of N, O and F, is left out, so its count can be short.", "Energies are from the valence-band top, and states are counted down to −12 eV, or −17 for Sb 5s. A shell may have gaps between its marks, so its centre is a mean and needn't be a level. Weight in a distant band can pull a mark far out, and the centre too.", "The U lowers the filled states of the shell that it acts on and raises the empty ones, so these figures depend on its size.", "The shares of the highest filled and the lowest empty state are means over any states that are degenerate with them. Those within 0.3 eV can differ, since a flatter band nearby can outweigh that state.", "The rest of the states lies in shells that aren't named, such as most elements' outer s, or in no orbital, as between the atoms. Most metals' empty p shells aren't projected on, so their neighbours' counts and shares take in part of that weight.", "These states are calculated without spin–orbit coupling, which would split Sb 5p.", "The remaining notes are on the crystal's structure and ground state.", "In our tests on five chlorides and bromides, the gap in r²SCAN with a U was up to 1.5 eV too narrow. We have tested no fluoride, whose gap may be several eV too narrow.", "r²SCAN+U+rVV10 can choose the wrong magnetic order, or give one to a crystal that really has none."], "caution": "The crystal's structure or ground state is in some doubt; see the notes after the results.", "structure": {"cell": {"a": 4.891, "b": 5.3, "c": 8.535, "alpha": 74.37, "beta": 89.57, "gamma": 64.24}, "sites": [["Cu", "1a", 0, 0, 0], ["Sb", "2i", 0.228, 0.5115, 0.7321], ["F", "2i", 0.1921, 0.2614, 0.2828], ["F", "2i", 0.1942, 0.2487, 0.9403], ["F", "2i", 0.1958, 0.254, 0.631], ["F", "2i", 0.2735, 0.7275, 0.8727], ["F", "2i", 0.2985, 0.7457, 0.549], ["F", "2i", 0.3416, 0.7356, 0.2022]], "relaxed_in": "r²SCAN+U+rVV10 (U = 3 eV on Cu)", "starting_structure": "a guess, made by putting other elements into another crystal's structure, and relaxing or resizing it with learned potentials"}, "values": {"filled_shells": {"Cu 3d": {"electrons_per_atom": 9.0, "centre_eV": -2.68, "lower_mark_eV": -5.0, "upper_mark_eV": -0.6}, "Sb 5s": {"electrons_per_atom": 0.6, "centre_eV": -7.57, "lower_mark_eV": -7.8, "upper_mark_eV": -5.7}, "Sb 5p": {"electrons_per_atom": 0.8, "centre_eV": -4.14, "lower_mark_eV": -5.2, "upper_mark_eV": -2.1}, "F 2p": {"electrons_per_atom": 5.6, "centre_eV": -2.22, "lower_mark_eV": -5.0, "upper_mark_eV": -0.8}}, "shares_within_0.3_eV_of_the_valence_band_top_percent": {"Cu 3d": 57, "F 2p": 41, "the rest": 2}, "shares_within_0.3_eV_of_the_conduction_band_bottom_percent": {"Cu 3d": 81, "F 2p": 14, "Sb 5s": 1, "the rest": 4}, "shares_of_the_highest_filled_state_percent": {"Cu 3d": 56, "F 2p": 41, "the rest": 2}, "shares_of_the_lowest_empty_state_percent": {"Cu 3d": 81, "F 2p": 13, "Sb 5s": 2, "Sb 5p": 1, "the rest": 4}}, "ground_state": {"method": "r²SCAN+U+rVV10", "program": "our DFT code", "energy_above_hull_meV_per_atom": 0, "magnetic_order": "antiferromagnetic", "kind_of_order_is_decided_in_this_method": false}, "notes_on_the_results": {"notes": ["The remaining notes are on the crystal's structure and ground state.", "The magnetic order is undecided, since the lowest states are too close to rank with confidence.", "The gap depends on the order: in r²SCAN+U+rVV10 and on the same k-points, another state, with a net moment of 1.0 μB per formula unit, has a gap that is 0.20 eV narrower.", "The electrons with a U may settle in several states, and this is the lowest that a search found in this cell."]}, "run_times": {"this_property": ["Our DFT code, r²SCAN+U+rVV10 single point with density of states (30 atoms, 54 k-points, 504-point k-mesh for the density of states, spin-polarised): 2.2 min on 16 vCPUs (AMD EPYC)."]}}